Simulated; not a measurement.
{"formula": "Ra6EuCl2F12", "space_group": "P-6", "property": "relaxed structure and formation energy", "method": {"name": "r²SCAN", "program": "dft", "known_error": "On oxides and halides in our tests, it missed measured formation enthalpies by 0.07 eV per atom and volumes by 1% on average."}, "notes": ["DFT took every step of the relaxation. No distortion of lower symmetry was looked for, except any that an order of spins or orbitals brings, so the crystal may be unstable against one.", "The values with spin–orbit coupling rest on a further run, with no atom moved and the spins started along c. All the others leave it out.", "The hull is built from a list of measured and predicted phases of these elements, in the same method. Most of those were relaxed by a learned potential and then loosely by DFT, which in a few left the potential's cell as it was.", "A label such as Ra1 counts that element's sites, in the structure's order.", "Our list of phases has no other structure of this formula, so none was compared.", "Nearly all the compounds of Ra from which the hull is built are copies of like elements' compounds, so a missing competing phase is likelier than usual.", "r²SCAN can make the volume of a compound of divalent Eu 5% too small.", "Radium has no stable isotope, so this crystal is radioactive.", "With spin–orbit coupling a gap in r²SCAN is usually too narrow, so it needn't be nearer the real one than the gap without.", "r²SCAN can choose the wrong magnetic order, or give one to a crystal that really has none."], "caution": "Some of these results are doubtful; see the notes after them.", "values": {"formation_energy_eV_per_atom": -3.91, "energy_above_hull_meV_per_atom": 16, "cohesive_energy_eV_per_atom": 5.06, "band_gap_eV": 1.03, "gap_is_direct": false, "least_direct_gap_eV": 1.06, "density_g_per_cm3": 6.94, "volume_Å3_per_atom": 20.59, "magnetic_order": "ferromagnetic", "kind_of_order_is_decided_in_this_method": false, "net_moment_μB_per_formula_unit": 7.0, "formation_energy_with_spin_orbit_eV_per_atom": -3.907, "band_gap_with_spin_orbit_eV": 0.76, "dimensions_of_bonding": 3, "is_polar": false, "nearest_neighbours_Å": {"Eu–F": 2.4, "Ra–F": 2.68, "Ra–Cl": 3.41}, "neighbours": {"Ra1": "7 F at 2.68 to 3.02 Å and 2 Cl at 3.41 Å", "Ra2": "7 F at 2.72 to 2.79 Å and 2 Cl at 3.44 Å", "Eu": "9 F (3 at 2.40 and 6 at 2.86 Å)", "Cl1": "6 Ra at 3.44 Å", "Cl2": "6 Ra at 3.41 Å", "F1": "1 Eu at 2.40 Å and 3 Ra (1 at 2.68 and 2 at 2.72 Å)", "F2 and F3": "4 Ra at 2.69 to 2.77 Å", "F4": "3 Ra (1 at 2.79 and 2 at 3.02 Å) and 2 Eu at 2.86 Å"}, "shortest_distances_of_other_pairs_Å": {"Ra–Eu": 3.9}, "lowest_mixture_of_other_formulas": [{"formula": "RaF2", "space_group": "Fm-3m", "share_of_atoms": 0.571, "formation_energy_eV_per_atom": -4.072}, {"formula": "RaClF", "space_group": "P4/nmm", "share_of_atoms": 0.286, "formation_energy_eV_per_atom": -3.554, "structure_is_by_analogy": true}, {"formula": "EuF2", "space_group": "Fm-3m", "share_of_atoms": 0.143, "formation_energy_eV_per_atom": -4.09, "structure_is_from": "the Materials Project"}], "energy_above_that_mixture_meV_per_atom": 16}, "structure": {"cell": {"a": 10.816, "c": 4.267}, "sites": [["Ra", "3j", 0.4027, 0.1094, 0], ["Ra", "3k", 0.1109, 0.7146, 0.5], ["Eu", "1a", 0, 0, 0], ["Cl", "1c", "1/3", "2/3", 0], ["Cl", "1f", "2/3", "1/3", 0.5], ["F", "3j", 0.1173, 0.2554, 0], ["F", "3j", 0.4333, 0.3731, 0], ["F", "3k", 0.0506, 0.4339, 0.5], ["F", "3k", 0.2036, 0.1078, 0.5]], "relaxed_in": "r²SCAN", "before_relaxation": {"source": "a guess, made by putting other elements into another crystal's structure, with its cell estimated from like compounds, by learned potentials and a fit to DFT's volumes", "space_group": "P-6", "cell": {"a": 10.781, "c": 4.237}, "sites": [["Ra", "3j", 0.405, 0.1098, 0], ["Ra", "3k", 0.1124, 0.7148, 0.5], ["Eu", "1a", 0, 0, 0], ["Cl", "1c", "1/3", "2/3", 0], ["Cl", "1f", "2/3", "1/3", 0.5], ["F", "3j", 0.1182, 0.2632, 0], ["F", "3j", 0.4319, 0.3711, 0], ["F", "3k", 0.0502, 0.436, 0.5], ["F", "3k", 0.2034, 0.1087, 0.5]]}}, "notes_on_the_results": {"notes": ["The lowest orders that were compared lie within 1 meV per magnetic atom of each other, so in this method the crystal would order only below about 10 K, if at all, unless other pairs of spins couple more strongly.", "Through its 2 Cl and 7 F, Ra1 shares faces with 4 Ra and 1 Eu, edges with 6 Ra, and corners with 4 Ra and 2 Eu. Through its 2 Cl and 7 F, Ra2 shares faces with 4 Ra, edges with 6 Ra and 2 Eu, and corners with 4 Ra. Through its 9 F, Eu shares faces with 3 Ra and 2 Eu, edges with 6 Ra, and corners with 6 Ra.", "The formation energy is relative to bcc Ra, distorted bcc Eu (antiferromagnetic in r²SCAN), Cl₂ molecules and F₂ molecules.", "The relaxed crystal is itself among the listed phases, one built by analogy with a form of Ba₆EuCl₂F₁₂.", "The magnetic order is undecided, since the lowest states are too close to rank with confidence.", "The band gap is indirect, from H to Γ. Both edges of the gap belong to the majority spin. The least direct gap within one spin lies at Γ. r²SCAN puts europium's filled 4f states too high, so the real gap may be much wider than r²SCAN's."]}, "run_times": {"relaxation_and_ground_state": ["r²SCAN single point, 3 runs (21 atoms, spin-polarised): from 2.0 min (20 k-points, light settings) to 6.1 min (54 k-points) on 4 vCPUs (Intel Xeon), summing to 10 min.", "r²SCAN single point, 5 runs (spin-polarised): from 61 s (42 atoms, 12 k-points, light settings) to 7.6 min (42 atoms, 72 k-points) on 16 vCPUs, summing to 14 min.", "r²SCAN relaxation (21 atoms, 54 k-points, spin-polarised, 7 steps): 4.5 min on 16 vCPUs (Intel Xeon).", "r²SCAN single point with band energies, 3 runs (21 atoms, spin-polarised): from 1.8 min (20 k-points, bands at 13 k-points) to 3.4 min (144 k-points, bands at 37 k-points) on 16 vCPUs (Intel Xeon), summing to 7.8 min.", "r²SCAN+SOC single point with band energies, 2 runs (21 atoms, 20 k-points): 10 min (bands at 13 k-points) and 13 min (with a search for the band edges over many further k-points) on 16 vCPUs.", "Together these used 14 vCPU-hours."]}}